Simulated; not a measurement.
{"formula": "CaTe2O5", "space_group": "P2_1/c", "property": "relaxed structure and ground state", "method": {"name": "RPBE", "program": "dft", "in_general": "The crystal is relaxed with density functional theory in a plane-wave PAW code, using RPBE, a GGA functional, with spin. DFT starts from a learned potential's guess (PET-MAD or PET-OMat) where that lies near the starting structure, and from the starting structure too where the guess goes far. A few collinear magnetic orders are tried wherever a moment survives, and the relaxation keeps the starting symmetry unless such an order lowers it. All this is at 0 K, for perfectly ordered crystals, without zero-point energy, spin–orbit coupling, a Hubbard U or long-range dispersion forces."}, "values": {"volume_Å3_per_atom": 20.1, "density_g_per_cm3": 3.88, "formation_energy_eV_per_atom": -1.503, "band_gap_eV": 3.82, "least_direct_gap_eV": 3.84, "magnetic_order": "none"}, "structure": {"cell": {"a": 10.05, "b": 6.142, "c": 11.254, "beta": 112.21}, "sites": [["Ca", "4e", 0.0424, 0.1866, 0.146], ["Te", "4e", 0.2399, 0.6737, 0.2], ["Te", "4e", 0.3529, 0.1314, 0.4838], ["O", "4e", 0.1135, 0.6451, 0.5727], ["O", "4e", 0.1127, 0.5318, 0.263], ["O", "4e", 0.2249, 0.4946, 0.8309], ["O", "4e", 0.2171, 0.0849, 0.5839], ["O", "4e", 0.459, 0.6167, 0.0769]], "relaxed_in": "RPBE", "starting_structure": "a measured one from the Crystallography Open Database", "before_relaxation": {"space_group": "P2_1/c", "cell": {"a": 9.382, "b": 5.709, "c": 11.132, "beta": 115.11}, "sites": [["Ca", "4e", 0.0191, 0.2031, 0.139], ["Te", "4e", 0.264, 0.678, 0.2205], ["Te", "4e", 0.3491, 0.1447, 0.4904], ["O", "4e", 0.1183, 0.6442, 0.5884], ["O", "4e", 0.1455, 0.5105, 0.2882], ["O", "4e", 0.203, 0.5176, 0.8467], ["O", "4e", 0.2264, 0.0903, 0.5982], ["O", "4e", 0.4774, 0.6062, 0.0903]]}}, "measured": ["Measured at an unlisted temperature: a = 9.382 Å, b = 5.709 Å, c = 11.132 Å and β = 115.11° (Weil and Stöger, Acta Crystallographica C, 2008; COD 2016767). The relaxed volume is 19.1% larger. In the measured cell, the relaxed fractional coordinates put every atom within 0.35 Å of its measured place."], "notes_on_the_results": {"notes": ["Relaxed CaTe₂O₅: space group P2_1/c, 32 atoms in the primitive cell, 20.10 Å³ per atom, 3.88 g/cm³", "Neighbours: Ca has 6 O at 2.36 to 2.54 Å. Te1 has 3 O (1 at 1.88, 1 at 1.89 and 1 at 2.01 Å) [TeO₃ trigonal pyramid]. Te2 has 4 O at 1.88 to 2.24 Å. O1 and O2 have 1 Te at 1.88 to 1.89 Å and 2 Ca at 2.36 to 2.45 Å. O3 has 1 Te at 1.88 Å and 1 Ca at 2.46 Å. O4 has 2 Te at 2.01 and 2.09 Å (121° apart) and 1 Ca at 2.54 Å. O5 has 2 Te at 1.93 and 2.24 Å (103° apart). The shortest Ca–Ca distance is 3.83 Å.", "Formation energy: −1.503 eV per atom, from fcc Ca (space group Fm-3m), trigonal Te (space group P3_121) and O₂ molecules.", "Magnetism: no moments survive from a start with parallel spins.", "Band gap (RPBE): 3.82 eV, indirect, from Γ to a point near k = (0, 0.18, 0). At their nearest, the two edges' k-points lie 0.19 Å⁻¹ apart. The least direct gap is 3.84 eV, at a point near k = (0, 0.14, 0). Here k is in the reciprocal axes of the conventional cell."]}, "run_times": {"this_calculation": ["The learned potential PET-MAD, first guess at the structure, which DFT may not use (32 atoms): 17 s on 4 vCPUs (AMD EPYC).", "RPBE single point (32 atoms, 16 k-points, spin-polarised): 42 s on 4 vCPUs (Intel Xeon).", "RPBE single point (32 atoms, 60 k-points): 26 s on 16 vCPUs (Intel Xeon).", "RPBE relaxation, 2 runs (32 atoms, 16 k-points): 10 s (2 steps) and 35 s (10 steps) on 16 vCPUs (Intel Xeon).", "RPBE single point with band energies, 3 runs (32 atoms, 16 k-points): from 10 s (bands at 16 k-points) to 21 s (bands at 55 k-points) on 16 vCPUs, summing to 45 s.", "RPBE single point with band energies (32 atoms, 16 k-points, bands at 8 k-points): 21 s on 4 vCPUs (Intel Xeon).", "Together these used 36 vCPU-minutes."]}}